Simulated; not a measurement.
{"formula": "MgPtAsO6", "space_group": "P-31c", "property": "Bader charges", "method": {"name": "r²SCAN, with Bader's analysis of the density", "program": "our DFT code", "known_error": "In our tests on over 100 crystals, our DFT code's and VASP's mean charges of an element differed by 0.01 e in the median, and by about 0.3 e at most, in perchlorates, where our DFT code's match a calculation with all the electrons."}, "notes": ["A Bader charge is not an oxidation state: in a salt it's usually smaller, and in an alloy it also counts how the atoms share the space.", "Our own script averages the atoms' charges, and gives any maximum of the density on a bond between two like atoms of a non-metal or metalloid to those atoms.", "Electrons between the atoms, as in an electride, count as an atom's unless the density has a maximum there.", "The values leave out spin–orbit coupling.", "The remaining notes are on the crystal's structure and ground state.", "Without a U, r²SCAN can turn an insulating oxide or halide with moments into a metal.", "r²SCAN can give a metal moments that are too large, or that the real one lacks, and can choose the wrong order."], "caution": "The crystal's structure or ground state is in some doubt; see the notes after the results.", "values": {"mean_charges_e": {"Mg": 1.78, "Pt": 1.8, "As": 2.85, "O": -1.07}, "mean_basin_volumes_Å3": {"Mg": 4.9, "Pt": 11.9, "As": 5.9, "O": 12.0}}, "structure": {"cell": {"a": 4.978, "c": 8.8}, "sites": [["Mg", "2b", 0, 0, 0], ["Pt", "2c", "1/3", "2/3", 0.25], ["As", "2d", "2/3", "1/3", 0.25], ["O", "12i", 0.0207, 0.3625, 0.635]], "relaxed_in": "r²SCAN", "starting_structure": "a calculated one from the Alexandria database"}, "ground_state": {"method": "r²SCAN", "program": "our DFT code", "energy_above_hull_meV_per_atom": 63, "magnetic_order": "ferromagnetic"}, "notes_on_the_results": {"notes": ["The remaining notes are on the crystal's structure and ground state.", "The Pt ions lie on a symmetry axis and, by a rough count from the net moment, may have their d level partly filled. Uniform strains that split it led to no clearly lower state, but no run started from a Jahn–Teller distortion that alternates from ion to ion. So r²SCAN could have missed a gap that needs such a distortion, or an order of the orbitals or charges.", "Spin–orbit coupling takes the ground state's density of states at the Fermi level from 0.36 to 0.48 per eV per atom."]}, "run_times": {"this_property": ["Our DFT code, r²SCAN single point with Bader charges (18 atoms, 600 k-points, spin-polarised): 36 s on 16 vCPUs (AMD EPYC)."]}}